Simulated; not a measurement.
{"formula": "MgRh2Pt8", "space_group": "C2/m", "property": "Bader charges", "method": {"name": "r²SCAN, with Bader's analysis of the density", "program": "our DFT code", "known_error": "In our tests on over 100 crystals, our DFT code's and VASP's mean charges of an element differed by 0.01 e in the median, and by about 0.3 e at most, in perchlorates, where our DFT code's match a calculation with all the electrons."}, "notes": ["Sites are numbered by element in the order of the structure's list, and are given only where an element's atoms differ by 0.05 e or more.", "A Bader charge is not an oxidation state: in a salt it's usually smaller, and in an alloy it also counts how the atoms share the space.", "Our own script averages the atoms' charges, and gives any maximum of the density on a bond between two like atoms of a non-metal or metalloid to those atoms.", "Electrons between the atoms, as in an electride, count as an atom's unless the density has a maximum there.", "The values leave out spin–orbit coupling.", "The remaining notes are on the crystal's structure and ground state.", "The magnetic orders were compared without spin–orbit coupling, which is strong on Rh, and can change which is lowest."], "caution": "The crystal's structure or ground state is in some doubt; see the notes after the results.", "structure": {"cell": {"a": 14.118, "b": 3.901, "c": 6.21, "beta": 105.45}, "sites": [["Mg", "2a", 0, 0, 0], ["Rh", "4i", 0.2764, 0, 0.368], ["Pt", "4i", 0.0931, 0, 0.4474], ["Pt", "4i", 0.1819, 0, 0.9157], ["Pt", "4i", 0.3636, 0, 0.8152], ["Pt", "4i", 0.4537, 0, 0.2733]], "relaxed_in": "r²SCAN", "starting_structure": "a calculated one from the Alexandria database"}, "values": {"mean_charges_e": {"Mg": 1.66, "Rh": 0.23, "Pt": -0.27}, "charges_of_unlike_sites_e": {"Pt1": -0.21, "Pt2": -0.23, "Pt3": -0.32, "Pt4": -0.31}, "mean_basin_volumes_Å3": {"Mg": 4.8, "Rh": 13.6, "Pt": 16.6}}, "ground_state": {"method": "r²SCAN", "program": "our DFT code", "energy_above_hull_meV_per_atom": 31, "magnetic_order": "ferromagnetic", "kind_of_order_is_decided_in_this_method": false}, "notes_on_the_results": {"notes": ["The remaining notes are on the crystal's structure and ground state.", "The magnetic order is undecided, since the lowest states are too close to rank with confidence. DFT often gives a metal weak moments that the real one lacks, so this one's may not be real.", "Spin–orbit coupling takes the ground state's largest spin moment from 0.37 to 0.22 μB."]}, "run_times": {"this_property": ["Our DFT code, r²SCAN single point with Bader charges (11 atoms, 588 k-points, spin-polarised): 63 s on 16 vCPUs (AMD EPYC)."]}}